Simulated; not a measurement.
{"formula": "HfNF", "space_group": "P2_1/c", "property": "relaxed structure and formation energy", "method": {"name": "r²SCAN", "program": "dft", "known_error": "On oxides and halides in our tests, it missed measured formation enthalpies by 0.07 eV per atom and volumes by 1% on average. Its competing phases and elements may have used any of our builds. Put on one zero, their energies agreed within 0.13 meV per atom in nine of ten, but about one magnetic run in fifty ended in another state."}, "notes": ["A learned potential took the relaxation's first steps, and DFT finished it. No distortion of lower symmetry was looked for, except any that an order of spins or orbitals brings, so the crystal may be unstable against one.", "The values with spin–orbit coupling rest on a further run, with no atom moved. All the others leave it out.", "The hull is built from a list of measured and predicted phases of these elements, in the same method. Most of those were relaxed by a learned potential and then loosely by DFT, which in a few left the potential's cell as it was.", "In our tests the cohesive energies of 22 transition metals missed by 0.4 eV per atom on average, and a compound carries its elements' errors in proportion.", "The formation energy is relative to hcp Hf, N₂ molecules and F₂ molecules.", "Our list of phases has no other structure of this formula, so none was compared.", "The gap in r²SCAN is typically 20 to 30% too narrow, by our tests."], "structure": {"cell": {"a": 5.315, "b": 5.29, "c": 5.367, "beta": 99.92}, "sites": [["Hf", "4e", 0.1781, 0.0198, 0.2843], ["N", "4e", 0.0378, 0.747, 0.5086], ["F", "4e", 0.4518, 0.1658, 0.6632]], "relaxed_in": "r²SCAN", "before_relaxation": {"source": "a calculated one, made by putting other elements into a structure from the Materials Project or the Crystallography Open Database and relaxing it with the learned potential PET-OMat", "space_group": "P2_1/c", "cell": {"a": 5.352, "b": 5.296, "c": 5.371, "beta": 99.65}, "sites": [["Hf", "4e", 0.1788, 0.0176, 0.2834], ["N", "4e", 0.0348, 0.7468, 0.5079], ["F", "4e", 0.4525, 0.163, 0.6679]]}}, "values": {"formation_energy_eV_per_atom": -2.848, "energy_above_hull_meV_per_atom": 0, "cohesive_energy_eV_per_atom": 6.86, "band_gap_eV": 2.92, "gap_is_direct": false, "least_direct_gap_eV": 3.37, "density_g_per_cm3": 9.45, "volume_Å3_per_atom": 12.39, "magnetic_order": "none", "formation_energy_with_spin_orbit_eV_per_atom": -2.842, "band_gap_with_spin_orbit_eV": 2.92, "least_direct_gap_with_spin_orbit_eV": 3.35, "dimensions_of_bonding": 3, "is_polar": false, "nearest_neighbours_Å": {"Hf–N": 2.09, "Hf–F": 2.17}, "neighbours": {"Hf": "4 N at 2.09 to 2.15 Å and 3 F (1 at 2.17, 1 at 2.37 and 1 at 2.41 Å)", "N": "4 Hf at 2.09 to 2.15 Å", "F": "3 Hf (1 at 2.17, 1 at 2.37 and 1 at 2.41 Å)"}, "shortest_distances_of_other_pairs_Å": {"Hf–Hf": 3.24}, "lowest_mixture_of_other_formulas": [{"formula": "Hf3N4", "space_group": "C2/m", "share_of_atoms": 0.583, "formation_energy_eV_per_atom": -1.875, "structure_is_from": "OQMD"}, {"formula": "HfF4", "space_group": "P4_2/m", "share_of_atoms": 0.417, "formation_energy_eV_per_atom": -4.076, "structure_is_by_analogy": true}], "energy_above_that_mixture_meV_per_atom": -56}, "notes_on_the_results": {"notes": ["Through its 4 N and 3 F, Hf shares edges with 7 Hf, and corners with 4 Hf.", "The HfF₄ in the mixture lies 6 meV per atom below a measured form, which is in space group C2/c (COD 1539700).", "The relaxed crystal is itself among the listed phases, one built by analogy with a form of ZrNF.", "No moments survive from a start with parallel spins.", "The band gap is indirect, from a point near k = (0, 0.43, 0) to Γ. The least direct gap lies at Γ. Here k is in the reciprocal axes of the conventional cell."]}, "run_times": {"relaxation_and_ground_state": ["r²SCAN single point, 3 runs (12 atoms): from 6 s (36 k-points) to 16 s (240 k-points) on 4 vCPUs (AMD EPYC), summing to 36 s.", "r²SCAN relaxation (12 atoms, 72 k-points, 7 steps): 13 s on 4 vCPUs (AMD EPYC).", "r²SCAN single point with band energies (12 atoms, 72 k-points, bands at 134 k-points): 9 s on 16 vCPUs (AMD EPYC).", "r²SCAN single point with band energies, 2 runs (12 atoms, 72 k-points): 9 s (bands at 33 k-points) and 11 s (bands at 57 k-points) on 4 vCPUs (AMD EPYC).", "r²SCAN+SOC single point with band energies (12 atoms, 36 k-points, bands at 15 k-points): 9 s on 16 vCPUs (AMD EPYC).", "Together these used 9.4 vCPU-minutes."]}}